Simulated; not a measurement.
{"title": "Diffusion of W through Os, by vacancies", "series": ["Guests in Os, on the host's site", "W in elemental metals, on the host's site"], "method": "Plane-wave PAW DFT in our DFT code, in a neutral periodic cell of the ideal crystal, of fixed size, at 0 K, with no zero-point energy or spin–orbit coupling. The learned potential PET-OMat-S 1.0 proposed starting structures, and gives none of the values. r²SCAN relaxed them with quicker settings: a 3×3×2 k-mesh, a smearing of 0.2 eV, coarser grids, larger cores for a host's late metals, and plane waves that fade out around 390 eV. r²SCAN's energies are single points at those structures, on a 6×6×5 mesh (interpolated from a coarser one) with that cutoff at 570 eV and a search for lower electronic and magnetic states, and are extrapolated from a smearing of 0.1 eV to none. PBEsol, RPBE and optB86b-vdW gave single points on the coarse mesh, with spin only where r²SCAN has moments and with those structures stretched to each one's own lattice, and take r²SCAN's correction for the mesh.", "search": "The potential found 8 forms and tried 32 paths between them. r²SCAN then made 9 relaxations, screened the saddles that could matter by single points, and made 15 climbing-image elastic bands, from bent starts. No saddle's vibrations were calculated. The search allows one vacancy, within 4.9 Å of the guest, and at most one host atom on a wrong site, so it leaves out clusters of vacancies. This is diffusion through the perfect lattice, while in a real film grain boundaries are often much faster.", "definitions": "The migration barrier is the highest saddle of the lowest path found on which the guest can travel without end, over the defect's lowest form. The pair has to travel as a whole, so the vacancy must also get round the guest, or leave it and come back. A binding energy is positive where the two attract. The activation energies are the highest saddle over the lone guest on its site, with and without the cost of making the vacancy, and hold at low temperature while few guests are paired. But where a vacancy costs less than the binding energy, most guests on these sites are paired in equilibrium, so the one with equilibrium vacancies counts from the pair, and equals the migration barrier. Clusters aren't allowed for. A guest that prefers another sort of site has to pay that difference too. A removed host atom joins the host. A relaxation volume is by how much the defect would swell the crystal at a fixed shape (which the bulk modulus also assumes), and directions are on the conventional cell's three axes.", "known_errors": "Against measurements, the main method's activation energies were 7% off on average (0.23 eV, and at worst 32% too low, for Pt in Pt) for self-diffusion in 9 metals, and 6% off on average (0.22 eV, and at worst 17% too high, for Al in Zr) for 14 solutes in Ni, W, Ti and Zr. Differences between guests in one host were off by 0.28 eV, which is 74% of their mean size, and 10 of the 11 over 0.3 eV had the right sign. That misses our mark for the differences. The barrier wasn't checked apart from the other terms. In tests, a final mesh 1.6 times as dense moved 9 barriers by 0.01 eV on average (0.4% of their size, and 0.03 eV at most), and 21 vacancies' formation energies by 0.03 eV on average (1.4% of their size, and 0.13 eV at most). Cells of twice the size moved 14 barriers by 0.09 eV on average (3.0% of their size, and 0.39 eV at most), and 12 vacancies' formation energies by 0.07 eV on average (2.3% of their size, and 0.29 eV at most). VASP in our DFT code's place moved 7 barriers by 0.01 eV on average (0.3% of their size, and 0.02 eV at most), and 4 vacancies' formation energies by 0.01 eV on average (0.3% of their size, and 0.02 eV at most). The search can miss a lower path or form. Of 53 routes that a test searched again, twice as hard and with other potentials, 4 ended with a saddle or a resting form over 0.1 eV lower, and 2 with one that much higher, by up to 23% of the barrier. Binding energies are less sure in proportion. The denser mesh moved 7 of them by 0.03 eV on average (9% of their size, and 0.06 eV at most), and the larger cells moved 10 by 0.04 eV (10%, and 0.14 eV at most).", "host": {"name": "Os", "structure": "hexagonal close-packed", "space_group": "P6_3/mmc (194)", "r²SCAN lattice constants, Å": [2.738, 2.738, 4.318], "r²SCAN bulk modulus, GPa": 427, "supercell": "96 sites, at least 10.95 Å from their images"}, "values": {"migration barrier, eV": {"r²SCAN": 3.26, "PBEsol": 3.28, "RPBE": 3.01, "optB86b-vdW": 3.1}, "vacancy's formation energy, eV": {"r²SCAN": 3.27, "PBEsol": 3.48, "RPBE": 3.08, "optB86b-vdW": 3.31}, "activation energy with equilibrium vacancies, eV": {"r²SCAN": 6.5, "PBEsol": 6.74, "RPBE": 6.07, "optB86b-vdW": 6.41}, "binding energy of the lowest pair, eV": {"r²SCAN": 0.03, "PBEsol": 0.02, "RPBE": 0.01, "optB86b-vdW": 0.0}, "activation energy at a fixed concentration of vacancies, eV": {"r²SCAN": 3.22, "PBEsol": 3.26, "RPBE": 3.0, "optB86b-vdW": 3.11}, "r²SCAN binding energy of a pair 4.71 Å apart, eV": -0.03, "the path's highest hop that moves the guest": {"in which": "the guest moves 2.53 Å", "its top over the lowest pair, eV": {"r²SCAN": 2.47, "PBEsol": 2.49, "RPBE": 2.31, "optB86b-vdW": 2.41}}, "directions": "That barrier is for travel within the (0 0 1) plane or any equivalent. A vacancy that goes further than 4.9 Å from the guest wasn't tried, and might open more directions at that barrier.", "migration barrier in all three dimensions (an upper bound), eV": {"r²SCAN": 3.38, "PBEsol": 3.41, "RPBE": 3.14, "optB86b-vdW": 3.22}, "agreement": "r²SCAN, PBEsol, RPBE and optB86b-vdW put the migration barrier from 3.01 to 3.28 eV, a spread of 8% of r²SCAN's value."}, "rates": {"about": "Each is log₁₀ of a rate in s⁻¹, as ν exp(−E/kT) with that functional's energy. ν is 3.4 THz, the frequency in a sine-shaped well of the limiting hop's r²SCAN height, length and mass. That leaves out the entropy and the number of equivalent hops, which can add two or more decades, and an error of 0.1 eV is 0.75 decades at 400 °C.", "one pair's passages over the highest saddle": {"100 °C": {"r²SCAN": -31.4, "PBEsol": -31.7, "RPBE": -28.1, "optB86b-vdW": -29.4}, "400 °C": {"r²SCAN": -11.9, "PBEsol": -12.0, "RPBE": -10.0, "optB86b-vdW": -10.7}, "800 °C": {"r²SCAN": -2.8, "PBEsol": -2.9, "RPBE": -1.6, "optB86b-vdW": -2.0}}, "one guest atom's, with equilibrium vacancies": {"100 °C": {"r²SCAN": -75.2, "PBEsol": -78.5, "RPBE": -69.5, "optB86b-vdW": -74.1}, "400 °C": {"r²SCAN": -36.1, "PBEsol": -37.9, "RPBE": -32.9, "optB86b-vdW": -35.5}, "800 °C": {"r²SCAN": -18.0, "PBEsol": -19.1, "RPBE": -16.0, "optB86b-vdW": -17.6}}}, "the lowest form, in r²SCAN": {"form": "The guest is on a site of Os, 0.07 Å from its centre. Empty site: Os (2.6 Å from the guest).", "guest's nearest atoms' distances, Å": {"Os": [2.67, 2.67, 2.68, 2.68, 2.71, 2.71, 2.72, 2.75, 2.75, 2.8, 2.8]}, "guest's Bader charge, e": 1.07, "guest's Bader volume, Å³": 13.0, "guest's moment, μB": 0.0, "relaxation volume, Å³": -2.4, "atoms around the guest (x y z from it, Å)": "Os -0.05 1.62 2.12; Os -1.43 -0.77 2.12; Os 1.33 -2.33 -0.06; Os 2.68 0.01 -0.06; Os -1.41 -0.76 -2.19; Os -0.04 1.60 -2.19; Os 1.33 -0.77 -2.24; Os -1.41 -2.36 -0.04; Os 1.34 2.40 -0.04; Os -1.43 2.41 -0.05; Os -2.80 0.03 -0.05"}, "the highest saddle, in r²SCAN": {"on a hop in which": "an atom of Os moves 2.72 Å", "that atom's nearest atoms' distances, Å": {"Os": [2.41, 2.46, 2.47, 2.57, 2.83, 2.86, 2.88], "W": [2.84]}, "guest's nearest atoms' distances, Å": {"Os": [2.67, 2.7, 2.7, 2.72, 2.72, 2.72, 2.73, 2.75, 2.76, 2.78, 2.81, 2.84]}, "guest's Bader charge, e": 1.04, "guest's Bader volume, Å³": 12.6, "guest's moment, μB": 0.0, "relaxation volume, Å³": 0.9, "atoms around the guest (x y z from it, Å)": "Os -1.44 -0.79 2.11; Os -0.04 1.60 -2.17; Os 1.33 -2.35 -0.06; Os 1.35 -0.79 -2.23; Os -1.39 -0.78 -2.20; Os -0.21 1.70 2.11; Os 1.38 2.36 0.01; Os 2.75 0.01 -0.15; Os -1.40 -2.37 -0.05; Os -2.78 0.02 -0.06; Os -1.45 2.41 -0.06; Os 1.85 0.45 2.11"}, "path": {"about": "Energies here are r²SCAN's with the quicker settings, over form A, which is the lowest with the final ones. These hops can be repeated without end, and each round advances the guest by 1.37 Å along [1 0 0] on average.", "forms": {"A": {"energy, eV": 0.0, "form": "The guest is on a site of Os, 0.07 Å from its centre. Empty site: Os (2.6 Å from the guest)."}, "B": {"energy, eV": 0.12, "form": "The guest is on a site of Os, 0.02 Å from its centre. Empty site: Os (3.8 Å from the guest)."}}, "hops": [{"from": "A", "to": "B", "in which": "an atom of Os moves 2.72 Å", "top, eV": 3.31}, {"from": "B", "to": "A", "in which": "an atom of Os moves 2.72 Å", "top, eV": 3.31}, {"from": "A", "to": "A", "in which": "the guest moves 2.53 Å", "top, eV": 2.53}]}, "run_times": ["r²SCAN relaxation of the perfect supercell, in our DFT code (96 atoms): 90 s on 16 vCPUs (AMD EPYC).", "r²SCAN single points at the full cutoff, on the fine mesh with a search for lower electronic states, and on the coarse mesh, in our DFT code, 5 runs (95 to 96 atoms): 1,148 to 2,859 s each on 16 vCPUs (AMD EPYC).", "single points in PBEsol, RPBE, optB86b-vdW, in our DFT code, 3 runs (95 to 96 atoms): 238 to 425 s each on 8 vCPUs (AMD EPYC).", "relaxations of a reference crystal or molecule in each functional, in our DFT code, 4 runs (1 to 2 atoms): 9 to 20 s each on 8 vCPUs (AMD EPYC).", "a search for forms and paths with the learned potential PET-OMat-S 1.0, which only proposes structures (95 atoms): 257 s on 8 vCPUs (AMD EPYC).", "a stretch of the search for the lowest path, which is many r²SCAN relaxations and elastic bands, in our DFT code, 2 runs (95 atoms): 1,980 to 2,977 s each on 16 vCPUs (AMD EPYC).", "r²SCAN single points at the full cutoff, on the fine mesh with a search for lower electronic states, and on the coarse mesh, in our DFT code, 5 runs (95 atoms): 490 to 1,087 s each on 32 vCPUs (AMD EPYC).", "single points in PBEsol, RPBE, optB86b-vdW, in our DFT code (95 atoms): 6,026 s on 16 vCPUs (AMD EPYC 9755).", "a search for single sites' forms with the learned potential PET-OMat-S 1.0, which only proposes structures, 2 runs (95 to 96 atoms): 41 to 122 s each on 4 vCPUs (AMD EPYC).", "r²SCAN relaxations of one site, in our DFT code, 2 runs (95 to 96 atoms): 135 to 442 s each on 8 vCPUs (AMD EPYC)."]}